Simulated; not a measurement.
{"formula": "Cu2ZnAl", "space_group": "Fm-3m", "property": "relaxed structure and formation energy", "method": {"name": "r²SCAN", "program": "dft", "known_error": "On alloys and other crystals with few anions or none in our tests, it missed measured formation enthalpies by 0.05 eV per atom and volumes by 1.5% on average. Its competing phases and elements may have used any of our builds. Put on one zero, their energies agreed within 0.13 meV per atom in nine of ten, but about one magnetic run in fifty ended in another state."}, "notes": ["A learned potential took the relaxation's first steps, and DFT finished it. No distortion of lower symmetry was looked for, except any that an order of spins or orbitals brings, so the crystal may be unstable against one.", "The hull is built from a list of measured and predicted phases of these elements, in the same method. Most of those were relaxed by a learned potential and then loosely by DFT, which in a few left the potential's cell as it was.", "In our tests the cohesive energies of 22 transition metals missed by 0.4 eV per atom on average, and a compound carries its elements' errors in proportion.", "The states at the Fermi level are averaged over about 0.1 eV.", "The formation energy is relative to fcc Cu, hcp Zn and fcc Al.", "Our list of phases has no other structure of this formula, so none was compared.", "The relaxed crystal is itself among the listed phases, one from the Materials Project."], "values": {"formation_energy_eV_per_atom": -0.179, "energy_above_hull_meV_per_atom": 12, "cohesive_energy_eV_per_atom": 3.39, "band_gap_eV": 0.0, "states_at_fermi_level_per_eV_per_atom": 0.17, "unenhanced_sommerfeld_coefficient_mJ_per_K2_per_mol_of_atoms": 0.41, "density_g_per_cm3": 7.21, "volume_Å3_per_atom": 12.63, "magnetic_order": "none", "dimensions_of_bonding": 3, "is_polar": false, "nearest_neighbours_Å": {"Cu–Al": 2.54, "Cu–Zn": 2.54}, "neighbours": {"Cu": "4 Al at 2.54 Å, 4 Zn at 2.54 Å and 6 Cu at 2.93 Å", "Zn": "8 Cu at 2.54 Å and 6 Al at 2.93 Å", "Al": "8 Cu at 2.54 Å and 6 Zn at 2.93 Å"}, "lowest_mixture_of_other_formulas": [{"formula": "Cu5Zn8", "space_group": "I-43m", "share_of_atoms": 0.406, "formation_energy_eV_per_atom": -0.126, "structure_is_from": "the Materials Project"}, {"formula": "CuAl", "space_group": "C2/m", "share_of_atoms": 0.35, "formation_energy_eV_per_atom": -0.238, "structure_is_from": "the Materials Project"}, {"formula": "Cu9Al4", "space_group": "P-43m", "share_of_atoms": 0.244, "formation_energy_eV_per_atom": -0.23, "structure_is_from": "the Materials Project"}], "energy_above_that_mixture_meV_per_atom": 12}, "structure": {"cell": {"a": 5.868}, "sites": [["Cu", "8c", 0.25, 0.25, 0.25], ["Zn", "4a", 0, 0, 0], ["Al", "4b", 0.5, 0.5, 0.5]], "relaxed_in": "r²SCAN", "before_relaxation": {"source": "a calculated one from the Materials Project", "space_group": "Fm-3m", "cell": {"a": 5.926}, "sites": [["Cu", "8c", 0.25, 0.25, 0.25], ["Zn", "4a", 0, 0, 0], ["Al", "4b", 0.5, 0.5, 0.5]]}}, "notes_on_the_results": {"notes": ["No lower state came from starting with parallel spins."]}, "run_times": {"relaxation_and_ground_state": ["The learned potential PET-MAD, first guess at the structure, which DFT may not use (4 atoms): 12 s on 4 vCPUs (AMD EPYC).", "r²SCAN single point, 4 runs (4 atoms): from 4 s (9×9×9 k-mesh, light settings) to 6 s (9×9×9 k-mesh, spin-polarised, light settings) on 4 vCPUs (AMD EPYC), summing to 21 s.", "r²SCAN relaxation, 2 runs (4 atoms, 5 steps): 7 s (9×9×9 k-mesh) and 10 s (16×16×16 k-mesh) on 4 vCPUs (AMD EPYC).", "r²SCAN single point with band energies (4 atoms, 1,024 k-points, bands at 145 k-points): 7 s on 4 vCPUs (AMD EPYC).", "Together these used 3.8 vCPU-minutes."]}}